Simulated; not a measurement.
{"formula": "Pb5Zr3Ti2O15", "space_group": "Cmm2", "property": "spontaneous polarisation and its reversal", "method": {"name": "r²SCAN, by the Berry phase along a path from a relaxed non-polar structure, at 0 K", "program": "The DFT code, with our own scripts for that structure, the path, the branch and the barrier", "known_error": "In our tests on 22 ferroelectric phases, the polarisation at 0 K was typically 28% from the one measured at finite temperature and usually too high, by half or more in all five with barriers under 5 meV per atom. At worst it was 6.6 times the measured one in SrBi₂Ta₂O₉ and 3.5 times in Sn₂P₂S₆, or 1.9 and 2.3 times other published values, which we took up only after seeing those misses. No measurement tests the barrier or the field."}, "notes": ["The polarisation is the change from the reference, a non-polar structure halfway to the reversed crystal, on the one branch that the Berry phase follows over 7 points of a path from there to the crystal, which are interpolated and not relaxed. It is the charge that this route carries, and one that moves other atoms, or turns whole molecules, can give another size or the opposite sign.", "The reference was relaxed with its symmetry held, and is given with its own axes, origin and order of sites.", "The shifts of the crystal's sites run from the reference to the crystal, and are measured from the mean of the O atoms.", "The reference is the top of the path. Another route could be easier.", "The ideal field comes from the path's steepest slope of the energy against the polarisation, with the whole crystal turning over at once. Real crystals switch at far lower fields, by moving the walls between domains, if they don't break down first.", "Where a cation has a lone pair, as Pb, Bi and Sn can, r²SCAN can greatly overstate the polar distortion, as it did in PbTiO₃ and Sn₂P₂S₆.", "The values leave out spin–orbit coupling.", "The remaining notes are on the crystal's structure and ground state.", "The gap in r²SCAN is typically 20 to 30% too narrow, by our tests."], "caution": "Some of these results are doubtful; see the notes after them.", "values": {"spontaneous_polarisation_μC_per_cm2": 86.6, "switching_barrier_upper_bound_meV_per_atom": 39.8, "polar_well_depth_upper_bound_meV_per_atom": 39.8, "ideal_switching_field_upper_bound_MV_per_cm": 8.2, "its_components_along_the_axes_μC_per_cm2": {"c": -86.6}, "quanta_between_branches_μC_per_cm2": {"c": 19.8}, "shifts_along_the_polarisation_Å": {"Pb1": 0.62, "Pb2": 0.57, "Pb3": 0.6, "Zr1": 0.34, "Zr2": 0.32, "Ti": 0.35, "O1": 0.15, "O2": -0.06, "O3": 0.14, "O4": -0.05, "O5": -0.03, "O6": -0.02}, "reference_band_gap_eV": 2.56, "reference_energy_above_the_crystal_meV_per_atom": 39.8, "reference_structure": {"space_group": "Cmmm", "cell": {"a": 5.762, "b": 28.872, "c": 4.075}, "sites": [["Pb", "2a", 0, 0, 0], ["Pb", "4i", 0, 0.2045, 0], ["Pb", "4i", 0, 0.3875, 0], ["Zr", "2c", 0.5, 0, 0.5], ["Zr", "4j", 0, 0.1021, 0.5], ["Ti", "4j", 0, 0.2977, 0.5], ["O", "2b", 0.5, 0, 0], ["O", "4f", 0.25, 0.25, 0.5], ["O", "4i", 0, 0.1113, 0], ["O", "4i", 0, 0.2974, 0], ["O", "8q", 0.231, 0.3456, 0.5], ["O", "8q", 0.2417, 0.0511, 0.5]]}}, "measured": ["Measured on PbZr0.6Ti0.4O3 (alloy, perovskite): spontaneous polarisation 26.1 μC/cm² (saturation polarisation, sputtered film)."], "structure": {"cell": {"a": 5.692, "b": 28.484, "c": 4.302}, "sites": [["Pb", "2a", 0, 0, 0], ["Pb", "4e", 0, 0.2032, 0.0131], ["Pb", "4e", 0, 0.3966, 0.0047], ["Zr", "2b", 0, 0.5, 0.5668], ["Zr", "4e", 0, 0.1037, 0.5698], ["Ti", "4e", 0, 0.2977, 0.5634], ["O", "2b", 0, 0.5, 0.1096], ["O", "4c", 0.25, 0.25, 0.6586], ["O", "4e", 0, 0.1043, 0.1116], ["O", "4e", 0, 0.2967, 0.1571], ["O", "8f", 0.2369, 0.3457, 0.6532], ["O", "8f", 0.2477, 0.0516, 0.6505]], "relaxed_in": "r²SCAN", "starting_structure": "a calculated one from the Alexandria database"}, "ground_state": {"method": "r²SCAN", "program": "dft", "energy_above_hull_meV_per_atom": 31, "magnetic_order": "none"}, "notes_on_the_results": {"notes": ["The path has a gap at every point that was calculated.", "The search went on to far references, which take a large shear, or a shift of over 1.2 Å for some atom or 0.56 Å as a root mean square, but any that DFT was given couldn't be relaxed, or changed too far as it relaxed."]}, "run_times": {"this_property": ["r²SCAN relaxation, 3 runs (25 atoms): from 14 s (60 k-points, 2 steps) to 55 s (32 k-points, 21 steps) on 16 vCPUs (AMD EPYC), summing to 92 s.", "r²SCAN single point, 2 runs (25 atoms): 10 s (112 k-points) and 22 s (120 k-points) on 16 vCPUs (AMD EPYC).", "r²SCAN single point with band energies, 2 runs (25 atoms, 30 k-points): 10 s (bands at 33 k-points) and 15 s (bands at 50 k-points) on 16 vCPUs (AMD EPYC).", "r²SCAN single point with Berry-phase polarisation, 7 runs (25 atoms, 150 k-points): 58 to 77 s each on 16 vCPUs (AMD EPYC), summing to 8.1 min.", "Together these used 2.8 vCPU-hours."]}}